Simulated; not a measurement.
{"formula": "K2VBr4F2", "space_group": "I4/mmm", "property": "magnetic ordering temperature, exchange couplings and magnons", "method": {"name": "r²SCAN+U+rVV10 (U = 1 eV on V) fit to collinear orders' energies, with a classical Monte Carlo", "program": "The DFT code and UppASD 6.0.2", "known_error": "On oxides and fluorides with a U it was mostly too low, and came within a quarter of the measured ordering temperature for 7 of 9 in our first test but only 1 of 11 in a second, where it gave 0.1 to 2 times the measured one, and it was far too high for a ferromagnetic iodide."}, "notes": ["The couplings are from the energies of collinear orders, with the relaxed crystal held. 12 runs were made, in cells of up to 36 atoms. The k-meshes have 16 to 32 points.", "The Curie–Weiss temperature is much rougher than an ordering temperature, and can have the wrong sign where couplings compete.", "A coupling's neighbours are the number of such pairs that an atom of its first site has, on average.", "With the same couplings, quantum spins S would have mean-field and Curie–Weiss temperatures (S + 1)/S times as large as these classical ones.", "With a U the couplings and magnons may still be too strong. Classical spins order too low, which can hide that in the temperature.", "The remaining notes are on the crystal's structure and ground state.", "In our tests on five chlorides and bromides, the gap in r²SCAN with a U was up to 1.5 eV too narrow. We have tested no fluoride, whose gap may be several eV too narrow.", "r²SCAN+U+rVV10 can choose the wrong magnetic order, or give one to a crystal that really has none.", "A U can give moments to a compound with one d electron that really has none, as it does the metal SrVO₃, and VO₂, whose ions really pair."], "caution": "Some of these results are doubtful; see the notes after them.", "values": {"neel_temperature_K": 2.0, "mean_field_temperature_K": 4.7, "curie_weiss_temperature_K": -4.9, "model_keeps_the_order": true, "magnon_bandwidth_meV": 2.5, "fastest_magnon_speed_km_per_s": 2.0, "mean_spins_with_what_they_induce_μB": {"V": 1.0}, "chief_couplings": [{"pair": "V–V", "distance_Å": 6.74, "neighbours": 8, "spins": "half opposed", "J_meV": -0.01}, {"pair": "V–V", "distance_Å": 7.38, "neighbours": 4, "spins": "opposed", "J_meV": -0.3}]}, "structure": {"cell": {"a": 7.377, "c": 8.535}, "sites": [["K", "4d", 0, 0.5, 0.25], ["V", "2a", 0, 0, 0], ["Br", "8h", 0.2424, 0.2424, 0], ["F", "4e", 0, 0, 0.2064]], "relaxed_in": "r²SCAN+U+rVV10 (U = 1 eV on V)", "starting_structure": "a calculated one, made by putting other elements into a structure from the Materials Project or the Crystallography Open Database and relaxing it with the learned potential PET-OMat"}, "ground_state": {"method": "r²SCAN+U+rVV10", "program": "dft", "energy_above_hull_meV_per_atom": 20, "magnetic_order": "antiferromagnetic"}, "notes_on_the_results": {"notes": ["They are fitted to E = −Σ J e·e over pairs of unit vectors, so a positive J favours parallel spins. There are 3 couplings, out to 8.5 Å, which take in those of longer bonds. Of the couplings, 1 is too small to tell from none, and taken as none. The fit misses the energies by 0.00 meV per spin, where those energies span 1.2 meV per spin.", "All of one atom's couplings add up to: V +1.22 meV. In such a sum each counts as positive where it favours this order. In the model, parallel spins lie 1.2 meV per spin above this order, with the structure held.", "In the model this order is stable against every small turn, so no spiral, canting or other order lies lower.", "In one direction its order has next to no stiffness, since its layers or chains are hardly coupled or since couplings cancel, and a lone layer or chain of such spins never quite orders. So the Monte Carlo's figure is only an estimate: the temperature at which the order spreads across the finite sample that was simulated, or across one of its layers. Whether and where the real crystal orders would depend on its anisotropy and on quantum fluctuations, which are left out.", "The magnons are from linear spin-wave theory without anisotropy. The long waves' speed in the slowest direction couldn't be settled."]}, "run_times": {"this_property": ["r²SCAN+U+rVV10 single point, 4 runs (18 atoms, spin-polarised): from 16 s (3×3×3 k-mesh) to 32 s (32 k-points) on 4 vCPUs (Intel Xeon), summing to 1.7 min.", "r²SCAN+U+rVV10 single point, 8 runs (spin-polarised): from 5 s (18 atoms, 24 k-points) to 22 s (36 atoms, 16 k-points) on 16 vCPUs, summing to 2.3 min.", "UppASD, classical Heisenberg Monte Carlo temperature scan with the model's ground state and spin waves (2 spins and 12 couplings per cell, supercells of some thousands of spins): 25 s on 16 vCPUs (AMD EPYC).", "Together these used 51 vCPU-minutes."]}}